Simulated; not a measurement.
{"formula": "Y3Mg9Ag2", "space_group": "Immm", "property": "optical response and colour of a metal", "method": {"name": "r²SCAN", "program": "dft", "known_error": "In our tests on 21 metals, its reflectance near 633 nm missed the measured one by 4 percentage points in the median, but by 19 to 28 in copper, TiN and AuAl₂, and in an earlier test by 38 in VN."}, "notes": ["The spectrum is that of independent particles, without local fields or spin–orbit coupling. The free electrons' damping isn't calculated, but taken as 0.1 eV. The transitions between bands are smeared by 0.1 eV, and their lifetimes, which would smooth peaks and dips, are left out.", "A reflectance is a flat surface's at normal incidence, and the colour is that of its mirror reflection in daylight. They and ε are means over polarisations. The film is free-standing and has that mean ε, and the sunlight is AM1.5G. The sphere is far smaller than the wavelength, and a value for a range is a mean over photon energy.", "The lowest plasmon is taken as the first energy at which ε₁ rises through zero with an ε₂ under 2, or under 5 if that zero is sharp. The strongest peak of energy loss can lie far higher. Over 8 eV ε₁ often grazes zero, so the plasmon can be many eV wide, and another zero could have counted. Its energy hasn't been tested against measurement."], "values": {"unscreened_plasma_energy_of_free_electrons_eV": 3.45, "least_unscreened_plasma_energy_over_polarisations_eV": 3.22, "polarisation_of_plasmon_and_onset": "along c", "lowest_plasmon_eV": 11.41, "interband_onset_eV": null, "reflectance_percent": {"450 nm": 56, "550 nm": 56, "633 nm": 60, "650 nm": 63}, "permittivity_at_633_nm": {"ε1": -6.6, "ε2": 10}, "interband_ε2": {"0.5 eV": 135, "0.75 eV": 61, "1 eV": 31, "1.25 eV": 19, "1.5 eV": 15, "2 eV": 10, "3 eV": 8.8, "5 eV": 3.6}, "plasmonic_quality_−ε1/ε2_at_633_nm": 0.66, "colour_CIELAB": {"L*": 80, "a*": 1, "b*": 0, "C*": 1}, "sunlight_absorbed_by_an_opaque_piece_percent": 32, "daylight_through_a_10_nm_film_percent": 34, "width_of_hyperbolic_range_eV": 0.0, "absorption_of_a_small_sphere_in_water_um2_per_um3": {"400 to 700 nm": 23, "700 to 1350 nm": 5.2}, "mean_interband_ε2_from_800_to_2500_nm": 43}, "structure": {"cell": {"a": 4.903, "b": 11.078, "c": 12.292}, "sites": [["Y", "2a", 0, 0, 0], ["Y", "4i", 0, 0, 0.2913], ["Mg", "2d", 0.5, 0, 0.5], ["Mg", "8l", 0, 0.2749, 0.1351], ["Mg", "8l", 0, 0.3675, 0.3665], ["Ag", "4h", 0, 0.1569, 0.5]], "relaxed_in": "r²SCAN", "starting_structure": "a calculated one from the Alexandria database"}, "ground_state": {"method": "r²SCAN", "program": "dft", "energy_above_hull_meV_per_atom": 65, "magnetic_order": "none"}, "notes_on_the_results": {"notes": ["The free electrons' plasma energy is 3.45 eV (3.2 along a, 3.2 along b and 3.9 along c). The plasmon is given for light polarised along c, where the crystal conducts best. With the transitions between bands, the lowest plasmon lies at 11.41 eV, where that polarisation's ε₁ rises through zero and ε₂, with the free electrons' part, is 0.32.", "For light polarised along c, the ε₂ of the transitions between bands is already over 1 at 0.3 eV, the lowest energy that is looked at, so no onset is given. A clear window, in which it stays under 1 just above the plasmon, is looked for only where the plasmon lies under 5 eV.", "At 633 nm, by axis, ε is −1.4 + 12i along a, −7.1 + 8.6i along b and −11 + 10i along c. Depending on the polarisation, it reflects 47% along a, 62% along b and 71% along c, a contrast of 24 points.", "The absorption of a small sphere of it in water has no strong, clear peak between 0.5 and 5 eV, but rises to 142 μm² per μm³ by 5 eV. The sphere's plasmon needs ε₁ near −3.5 and a small ε₂.", "From 2.01 eV to 2.24 eV, ε₁ is negative for one polarisation and positive for another. But to count as hyperbolic it has to be larger in size than ε₂ in both, and no such range is 0.05 eV wide. Within that stretch it comes nearest at 2.12 eV, where ε is 2.7 + 14i along a, −4.8 + 8.8i along b and −9.0 + 11i along c."]}, "run_times": {"this_property": ["r²SCAN single point with independent-particle optics (14 atoms, 192 k-points, 191 bands, k·p interpolation between the k-points): 2.4 min on 4 vCPUs (AMD EPYC)."]}}